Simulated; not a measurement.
{"formula": "Rb7DyFe6O2(PO4)8", "space_group": "P-1", "property": "effective masses", "method": {"name": "r²SCAN+U without spin–orbit coupling or phonons, as the bare bands' conductivity masses, averaged over each edge's carriers at 300 K", "program": "Our DFT code and BoltzTraP2 26.3.1"}, "notes": ["A carrier's mass is the harmonic mean over directions.", "The distance to the next band is the least at one k-point, among the states within 0.1 eV of the edge.", "A density-of-states mass is that of one band with both spins which would hold as many carriers.", "Real 4f levels, which are left out, can lie within the gap, and then take the place of a band edge.", "The moments are held in their order, which a real crystal may have lost at 300 K. Another order, even of nearly the same energy, can halve or double a heavy mass.", "Values are capped at 50 mₑ. A heavier mass is only rough, and the interpolation's noise can make it far too light.", "These masses can depend strongly on the U, and with the same U two codes differed by a quarter in one of our tests. Real carriers in such a crystal may hop as small polarons, which are left out.", "Coordinates of k are in the reciprocal axes of the conventional cell.", "The remaining notes are on the crystal's structure and ground state.", "Dy is calculated as trivalent, with its 4f electrons held in the core, so their moment and levels are left out. Its PAW file is pslibrary's, regenerated with an added f projector that was set by agreement with VASP.", "In our tests on oxides, the gap in r²SCAN with a U missed measured ones by 0.5 eV on average, and was about as often too wide as too narrow.", "r²SCAN+U can choose the wrong magnetic order, or give one to a crystal that really has none."], "caution": "Some of these results are doubtful; see the notes after them.", "values": {"electron_mass_mₑ": "over 50", "electron_masses_by_direction_mₑ": {"along [011]": "over 50", "at 24° from [101]": "over 50", "at 13° from [11−1]": "over 50"}, "electron_density_of_states_mass_mₑ": 15, "effective_density_of_conduction_states_at_300_K_per_cm3": 1.5e+21, "conduction_bottom_at": "zone-boundary point k = (0.5, −0.5, 0)", "distance_to_the_next_conduction_band_of_its_spin_eV": 0.0, "distance_to_the_conduction_bottom_of_the_other_spin_eV": 0.25, "hole_mass_mₑ": "over 50", "hole_masses_by_direction_mₑ": {"at 21° from the normal to the ab plane": 37, "at 17° from the normal to the bc plane": "over 50", "at 18° from b": "over 50"}, "hole_density_of_states_mass_mₑ": 10, "effective_density_of_valence_states_at_300_K_per_cm3": 8.2e+20, "valence_top_at": "zone-boundary point k = (0, 0.5, 0)", "distance_to_the_next_valence_band_of_its_spin_eV": 0.1, "distance_to_the_valence_top_of_the_other_spin_eV": 0.08}, "structure": {"cell": {"a": 9.269, "b": 9.917, "c": 10.02, "alpha": 91.77, "beta": 94.52, "gamma": 115.92}, "sites": [["Rb", "1a", 0, 0, 0], ["Rb", "2i", 0.1288, 0.9765, 0.3771], ["Rb", "2i", 0.1817, 0.44, 0.9041], ["Rb", "2i", 0.4234, 0.7894, 0.6566], ["Dy", "1g", 0, 0.5, 0.5], ["Fe", "2i", 0.3368, 0.0939, 0.7522], ["Fe", "2i", 0.344, 0.8923, 0.031], ["Fe", "2i", 0.3439, 0.4218, 0.278], ["P", "2i", 0.0595, 0.758, 0.7739], ["P", "2i", 0.2896, 0.3357, 0.5743], ["P", "2i", 0.3001, 0.7286, 0.3033], ["P", "2i", 0.4065, 0.2291, 0.0376], ["O", "2i", 0.0772, 0.6261, 0.706], ["O", "2i", 0.1154, 0.2638, 0.233], ["O", "2i", 0.1253, 0.7836, 0.9237], ["O", "2i", 0.1542, 0.9016, 0.699], ["O", "2i", 0.1612, 0.3931, 0.5521], ["O", "2i", 0.2005, 0.7032, 0.423], ["O", "2i", 0.2143, 0.1766, 0.6256], ["O", "2i", 0.2369, 0.8006, 0.1947], ["O", "2i", 0.2849, 0.578, 0.243], ["O", "2i", 0.313, 0.2138, 0.8978], ["O", "2i", 0.3193, 0.0829, 0.1078], ["O", "2i", 0.3536, 0.321, 0.4385], ["O", "2i", 0.3999, 0.3618, 0.1151], ["O", "2i", 0.415, 0.7329, 0.97], ["O", "2i", 0.4243, 0.4434, 0.6773], ["O", "2i", 0.4337, 0.0082, 0.8759], ["O", "2i", 0.4789, 0.8344, 0.3547]], "relaxed_in": "r²SCAN+U (U = 2.5 eV on Fe)", "starting_structure": "a calculated one from the Materials Project"}, "ground_state": {"method": "r²SCAN+U", "program": "our DFT code", "energy_above_hull_meV_per_atom": 0, "magnetic_order_without_4f_moments": "ferrimagnetic", "kind_of_order_is_decided_in_this_method": false}, "notes_on_the_results": {"notes": ["Electrons, whose edge lies at the zone-boundary point k = (0.5, −0.5, 0): 86 mₑ along [011], 580 at 24° from [101] and 1200 at 13° from [11−1], with a harmonic mean of 210. Their density-of-states mass, that of one band with both spins which would hold as many carriers as all their valleys do, is 15.4 mₑ. At the edge's own wavevector, the next band of its spin lies 0.03 eV higher. Among the states within 0.1 eV of the edge, that vertical distance falls to zero. The other spin's edge lies about 0.25 eV higher.", "Holes, whose edge lies at the zone-boundary point k = (0, 0.5, 0): 36.7 mₑ at 21° from the normal to the ab plane, 120 at 17° from the normal to the bc plane and 310 at 18° from b, with a harmonic mean of 77. Their density-of-states mass, that of one band with both spins which would hold as many carriers as all their valleys do, is 10.2 mₑ. At the edge's own wavevector, the next band of its spin lies 0.15 eV lower. Among the states within 0.1 eV of the edge, that vertical distance falls to about 0.10 eV. The other spin's edge lies about 0.08 eV lower.", "The remaining notes are on the crystal's structure and ground state.", "The magnetic order is undecided, since the lowest states are too close to rank with confidence."], "on_the_method": {"known_error": "We have no test on magnets or on bands as narrow as its electrons' and holes', whose masses depend strongly on the functional and the U, and whose real carriers often hop as small polarons."}}, "run_times": {"this_property": ["Our DFT code, r²SCAN+U single point with band energies, 7 runs (56 atoms, 48 k-points, spin-polarised): from 62 s (bands at 2 k-points) to 5.2 min (bands at 160 k-points) on 16 vCPUs (AMD EPYC), summing to 26 min.", "BoltzTraP2, band interpolation and Boltzmann transport (56 atoms, 29 bands, 129 irreducible k-points): 7 s on 4 vCPUs (AMD EPYC).", "Together these used 7.0 vCPU-hours."]}}